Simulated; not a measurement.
{"title": "A matched pair for the selective deposition of Mo: MoO₂Cl₂, with no inhibitor, on Ru(0001) and on HfO₂", "precursor": "MoO₂Cl₂ [dichlorodioxomolybdenum]", "co-reactant": "H₂ [hydrogen]", "series": ["Selective deposition: MoO₂Cl₂ [dichlorodioxomolybdenum], with no inhibitor, on two surfaces. The first is each member in turn, and the second is amorphous HfO₂ with 6.7 OH per nm²", "Selective deposition: each precursor, with no inhibitor, on two surfaces. The first is bare Ru(0001), and the second is amorphous HfO₂ with 6.7 OH per nm²"], "method": "Plane-wave PAW DFT, on periodic slabs. Learned potentials quenched any glass and proposed the poses and paths, and r²SCAN+rVV10 refined the lowest, so it gives the structures, bond lengths and charges. The other functionals' energies are single points on those structures, with hybrids only where the slab has a gap. A lower pose or path may exist, and only a few sorts of first reaction were searched.", "known_errors": "Such calculations failed our test of whether they predict a measured selectivity. A kinetic rule, which we fixed beforehand, turned their energies into a call of growth on one surface, on the other, or with no selectivity. It was right for 22 of 50 published cases (44%), where always saying “no selectivity” is right for 25. Of the 25 selective cases it got 6 and had 3 backwards, and it called 9 of the other 25 selective. Where all the functionals agreed it was right for 19 of 38. On 24 further cases it got 11, as does that same guess. This tests the slabs, the energies and that rule together, and says nothing of any one energy's accuracy. The simpler comparisons of rates that are given here weren't tested themselves, and neither they nor the methods' agreement should be read as a forecast of whether or where a film grows. Each surface is one small, ideal patch, which is taken to stay as it is. A rate is that of the most reactive site that was found, however scarce, so a face with few such sites can seem as reactive as one with many. Steps, grain boundaries, dirt, later reactions, the precursor's decomposition in the gas and the growth of nuclei are left out, so a ratio of first steps' rates isn't a film's selectivity. This method's transition states missed our check against measurements: r²SCAN+rVV10 put 18 of 19, mostly of small molecules on silicon and metals, lower against the gas than experiments do, and was off by 0.38 eV on average (76% of their mean size, or 3.7 decades in a rate at 250 °C), and rev-vdW-DF2 by 0.30 eV (59%). A second check judged r²SCAN+rVV10's mean errors by pass marks that we fixed beforehand. Its measurements are mostly of small molecules, and its desorptions mostly of weakly bound ones, near 200 K. The 55 free-energy barriers to desorption from metals were 22% off, mostly too high, which passes, but is no better than guessing one value for all (rev-vdW-DF2 was 30% off, mostly too low, and misses). Without Au and Ag r²SCAN+rVV10's error is 32%, which would miss. The 31 on bare oxides and graphite were 18% off, which passes (rev-vdW-DF2 was 29% off, and misses). The 20 prefactors of desorption were 1.5 decades off, mostly too high, which only just passes, but is no better than guessing one value for all. The 16 free-energy barriers to a first reaction on metals were 26% off, mostly too low, which misses (rev-vdW-DF2 was 26% off, mostly too low, and misses). The 14 free-energy barriers to a layer's decomposition on metals were 51% off, mostly too high, which misses, and is no better than guessing one value for all (rev-vdW-DF2 was 50% off, and misses). The worst was four times too high, in a perfect layer that left its fragments no free site, and 3 more layers gave no value. The 10 chances that a precursor reacts at a collision were 4.2 decades off, too high in 8, which misses, and is no better than guessing one value for all (rev-vdW-DF2 was 4.0 decades off, too high in 8, and misses). About half of those references are our estimates from the dose that saturates a face, whereas the calculation is for its best site. The 12 chances that H₂ or CH₄ reacts at a collision with a metal were 1.6 decades off, too high in 12, which passes (rev-vdW-DF2 was 1.0 decades off, too high in 10, and passes). The 43 full layers' densities were 27% off, which misses. On metals the outcome was right for 42 of 43 molecules that react on heating, and 18 of 27 that leave whole, which misses. Another 5 of its slowest cases hadn't ended. No rate was checked for a precursor of Mo, Ru or Hf, on a native oxide, or for any precursor on a layer.", "definitions": "Energies are electronic ones, in eV, with no zero-point term. A binding energy, a top and a reaction energy count from the surface and the molecule apart, and are negative where they lie lower. A reaction's top is its highest saddle, or what stands in for one, and its products may lie higher still. Its barrier is that top above the whole molecule's bound state, as it's given. No barrier was searched between that state and the gas or a path's start, so the desorption barrier is taken as the binding's size. A reaction's values are those of the site where its path was followed, and its product may lie lower at another. A table of the fastest reaction's rates takes each method's own fastest at each temperature. A star marks what is bound to the surface, and ·H a molecule or ligand that has taken up a hydrogen.", "rates": {"about": "Rates are by transition-state theory, from each named method's energies on r²SCAN+rVV10's structures, with a value for each temperature. The spread is the range of the methods' logarithms. rev-vdW-DF2 and optB88-vdW are close kin, so their agreement shows little. Gases are ideal, with their translation, rigid rotation, symmetry number and spin. Calculated vibrations are r²SCAN+rVV10's harmonic ones, of the whole molecule and of the surface's light atoms that it engages. A small imaginary one counts as real, and any under 50 cm⁻¹ is raised to that. Estimated vibrations come from a rule of ours, which turns a gas's rigid motions into soft vibrations and is fitted to calculated ones, so their prefactors are only typical ones. On 919 calculated states, most of them outside that fit, it misses the free energy's thermal part by 12% on average (about 13-fold in a rate at 280 °C), and by far more with bulky ligands, so it's shifted to match a like calculated state where there is one. Where H₂ meets a precursor's fragment, the estimate for a top or an added product is instead the median of the like calculated ones, which misses those by 7% on average. Every site is taken to cover 0.2 nm², to match the calculated one, to ignore its neighbours and to trap each molecule that strikes it while it's empty. Desorption follows from that by detailed balance. “At once” marks a constant over kT/h, about 10¹³ s⁻¹, where this theory fails and no spread is given. A reaction's rate is how fast an unreacted site is converted for good, if that were its only reaction. A product can fall back until its by-product leaves, or until a further step uses it up, which is assumed to take a second. Only the time that a site spends unreacted is counted, so a rate can exceed that step's. A reaction with no barrier, whose product lies below the bound molecule, is taken straight from the gas, with no wait as that molecule, so its rate is an upper limit. An H atom that splits off an arriving molecule on a metal is assumed not to return. The rate includes the wait for a molecule, so it can't exceed the collisions, and methods that all reach that limit may still differ on the barrier. Tunnelling, other conformers and a weakly bound molecule's free gliding are left out, so the spread isn't the whole error. These are single steps on an ideal face, and not rates of growth.", "celsius": [250, 400, 550], "pressures_Pa": {"precursor": 10, "co-reactant": 100}}, "surfaces": {"Ru(0001)": {"is": "bare Ru(0001)", "work_function_eV": {"r²SCAN+rVV10": 5.15}}, "HfO₂": {"is": "amorphous HfO₂ with 6.7 OH per nm²", "note": "This is one patch of 1.2 nm² of one glass, whose sites differ from each other and from other patches'.", "slab's_band_edges_from_the_vacuum_eV": {"r²SCAN+rVV10": {"highest_filled": -5.69, "lowest_empty": -1.4}, "HSE06-D3(BJ)": {"highest_filled": -6.39, "lowest_empty": -1.07}}}}, "precursor_on_the_clean_surfaces": {"Ru(0001)": {"cell": "1.01 nm², 64 atoms before the gas, 3×3 k-points and 540 eV", "doubts": ["Some of these results are doubtful; see the notes after them."], "whole_molecule": {"held_by": "3 bonds between its Mo and the face's Ru, 2 bonds between its O and the face's Ru and 4 bonds between its Cl and the face's Ru", "shortest_distances_Å": {"its Mo to the face's Ru": 2.47, "its O to the face's Ru": 2.05, "its Cl to the face's Ru": 2.52}, "its_most_stretched_bond": "Mo–Cl, by 22%", "bader_charge_of_the_bound_molecule_e": -1.21, "binding_energy_eV": {"r²SCAN+rVV10": -3.66, "rev-vdW-DF2": -3.06, "optB88-vdW": -2.98, "spread": "0.68 eV (19%)"}, "vibrations": "calculated", "desorption": {"log10_prefactor_per_second_at_400_C": 17.5, "log10_rate_constant_per_second": {"r²SCAN+rVV10": [-16.5, -8.9, -4.1], "rev-vdW-DF2": [-10.8, -4.5, -0.5], "optB88-vdW": [-10.0, -3.8, 0.0], "spread": [6.5, 5.1, 4.1]}}}, "fastest_reaction_by_r²SCAN+rVV10_at_400_C": {"equation": "MoO₂Cl₂ → MoO₂Cl* + Cl*", "doubts": ["Some of these results are doubtful; see the notes after them."], "sort": "scission of its Mo–Cl bond", "bader_charge_of_the_gas's_atoms_at_its_end_e": -0.96, "reaction_energy_eV": {"r²SCAN+rVV10": -4.22, "rev-vdW-DF2": -3.64, "optB88-vdW": -3.57, "spread": "0.65 eV (15%)"}, "vibrations": "calculated", "notes_on_the_results": {"doubts": ["No barrier was found on the path to its product, so its rate is an upper limit.", "Its reaction energy is that of a lower form of the product, to which no way was calculated."]}}, "log10_rate_of_the_fastest_reaction_per_site_per_second": {"r²SCAN+rVV10": [4.2, 4.2, 4.1], "rev-vdW-DF2": [4.2, 4.2, 4.1], "optB88-vdW": [4.2, 4.2, 4.1], "spread": [0.0, 0.0, 0.0]}, "other_reactions": [{"equation": "MoO₂Cl₂ → MoOCl* + O* + Cl*, in which further bonds part too", "doubts": ["Some of these results are doubtful; see the notes after them."], "r²SCAN+rVV10": {"reaction_energy_eV": -3.7}, "notes_on_the_results": {"doubts": ["At 400 °C its product mostly falls back.", "One of its bonds parts where no saddle was located, so its saddle is that of another stage.", "Its saddle is very loose, or another motion's.", "Bonds other than its own changed too, and the energies include that."]}}], "notes_on_the_results": {"doubts": ["The bound molecule has a bond far longer than in the gas (Mo–Cl, by 22%), so it's only loosely called whole."]}}, "HfO₂": {"cell": "1.19 nm², 105 atoms before the gas, 1×1 k-points and 540 eV", "doubts": ["Some of these results are doubtful; see the notes after them."], "whole_molecule": {"held_by": "2 bonds between its Mo and the face's O, 1 bond between its O and the face's Hf, 1 hydrogen bond between its Cl and the face's H and 1 hydrogen bond between its O and the face's H", "shortest_distances_Å": {"its Mo to the face's O": 2.07, "its O to the face's Hf": 2.21, "its Cl to the face's H": 2.14}, "its_most_stretched_bond": "Mo–Cl, by 9%", "bader_charge_of_the_bound_molecule_e": -0.22, "binding_energy_eV": {"r²SCAN+rVV10": -1.92, "rev-vdW-DF2": -1.5, "optB88-vdW": -1.7, "HSE06-D3(BJ)": -1.88, "ωB97M-V": -1.86, "spread": "0.42 eV (22%)"}, "vibrations": "calculated", "desorption": {"log10_prefactor_per_second_at_400_C": 18.1, "log10_rate_constant_per_second": {"r²SCAN+rVV10": [0.8, 4.7, 7.1], "rev-vdW-DF2": [4.8, 7.8, 9.7], "optB88-vdW": [3.0, 6.4, 8.5], "HSE06-D3(BJ)": [1.3, 5.0, 7.4], "ωB97M-V": [1.4, 5.1, 7.5], "spread": [4.0, 3.1, 2.6]}}}, "fastest_reaction_by_r²SCAN+rVV10_at_400_C": {"equation": "O–H* + MoO₂Cl₂ → O–MoO₂Cl* + HCl", "doubts": ["Some of these results are doubtful; see the notes after them."], "sort": "exchange of its Cl with the face's O–H", "lengths_at_its_top_Å": {"O–H, parting": 1.37, "H–Cl, forming": 1.44, "Mo–O, forming": 1.89}, "barrier_eV": {"r²SCAN+rVV10": 0.59, "rev-vdW-DF2": 0.48, "optB88-vdW": 0.54, "HSE06-D3(BJ)": 0.46, "ωB97M-V": 0.71, "spread": "0.25 eV (42%)"}, "reaction_energy_with_the_by_product_in_the_gas_eV": {"r²SCAN+rVV10": -1.02, "rev-vdW-DF2": -0.77, "optB88-vdW": -0.89, "HSE06-D3(BJ)": -1.1, "ωB97M-V": -1.01, "spread": "0.33 eV (32%)"}, "the_same_with_the_product_settled_to_a_lower_form_which_the_rates_do_not_use_eV": {"r²SCAN+rVV10": -1.22, "rev-vdW-DF2": -0.93, "optB88-vdW": -1.05, "HSE06-D3(BJ)": -1.31, "ωB97M-V": -1.21, "spread": "0.38 eV (31%)"}, "desorption_barrier_of_the_by_product_eV": {"r²SCAN+rVV10": 0.36, "rev-vdW-DF2": 0.33, "optB88-vdW": 0.36, "HSE06-D3(BJ)": 0.38, "ωB97M-V": 0.28, "spread": "0.10 eV (28%)"}, "vibrations": "calculated", "log10_prefactor_per_second_at_400_C": 12.4, "notes_on_the_results": {"doubts": ["An approximate top stands in for its transition state, so its rate is rough.", "Its top is a saddle that a separate search of ours found, and wasn't converged again here."]}}, "log10_rate_of_the_fastest_reaction_per_site_per_second": {"r²SCAN+rVV10": [4.2, 4.2, 4.1], "rev-vdW-DF2": [4.2, 4.2, 4.0], "optB88-vdW": [4.2, 4.2, 4.1], "HSE06-D3(BJ)": [4.2, 4.2, 4.1], "ωB97M-V": [4.2, 4.2, 4.1], "spread": [0.0, 0.0, 0.1]}, "other_reactions": [{"equation": "MoO₂Cl₂ → MoO₂Cl* + Cl*", "doubts": ["Some of these results are doubtful; see the notes after them."], "r²SCAN+rVV10": {"reaction_energy_eV": -1.87}, "notes_on_the_results": {"doubts": ["At 400 °C its product mostly falls back.", "One of its bonds parts where no saddle was located, so its saddle is that of another stage.", "Its saddle is very loose, or another motion's."]}}, {"equation": "O–H* + MoO₂Cl₂ → O–MoOCl₂(OH)*", "doubts": ["Some of these results are doubtful; see the notes after them."], "r²SCAN+rVV10": {"reaction_energy_eV": -1.96}, "notes_on_the_results": {"doubts": ["At 400 °C its product mostly falls back.", "Its reaction energy is that of a lower form of the product, to which no way was calculated."]}}], "notes_on_the_results": {"doubts": ["D3's coefficients for Mo switch near these structures, by a step of about 0.09 eV for each such atom, so HSE06-D3(BJ)'s values are less sure."]}}}, "co_reactant_on_the_clean_surface": {"Ru(0001)": {"cell": "1.01 nm², 64 atoms before the gas, 3×3 k-points and 510 eV", "doubts": ["Some of these results are doubtful; see the notes after them."], "whole_molecule": {"held_by": "2 bonds between its H and the face's Ru", "shortest_distances_Å": {"its H to the face's Ru": 1.7}, "its_most_stretched_bond": "H–H, by 28%", "bader_charge_of_the_bound_molecule_e": -0.07, "binding_energy_eV": {"r²SCAN+rVV10": -0.68, "rev-vdW-DF2": -0.51, "optB88-vdW": -0.43, "spread": "0.25 eV (37%)"}, "vibrations": "calculated", "desorption": {"log10_prefactor_per_second_at_400_C": 14.5, "log10_rate_constant_per_second": {"r²SCAN+rVV10": [8.5, 9.9, 10.7], "rev-vdW-DF2": [10.2, 11.2, 11.8], "optB88-vdW": [11.0, 11.8, 12.3], "spread": [2.5, 1.9, 1.6]}}}, "fastest_reaction_by_r²SCAN+rVV10_at_400_C": {"equation": "H₂ → H* + H*", "doubts": ["Some of these results are doubtful; see the notes after them."], "sort": "scission of its H–H bond", "lengths_at_its_top_Å": {"H–H, parting": 1.17}, "bader_charge_of_the_gas's_atoms_at_its_end_e": -0.56, "barrier_eV": {"r²SCAN+rVV10": 0.02, "rev-vdW-DF2": 0.03, "optB88-vdW": 0.04, "spread": "0.02 eV"}, "top_eV": {"r²SCAN+rVV10": -0.66, "rev-vdW-DF2": -0.48, "optB88-vdW": -0.38, "spread": "0.28 eV (42%)"}, "reaction_energy_eV": {"r²SCAN+rVV10": -1.38, "rev-vdW-DF2": -1.17, "optB88-vdW": -1.04, "spread": "0.34 eV (25%)"}, "vibrations": "calculated", "notes_on_the_results": {"doubts": ["By r²SCAN+rVV10 at 400 °C its H could return within a second, so its rate holds only if that H is carried off."]}}, "log10_rate_of_the_fastest_reaction_per_site_per_second": {"r²SCAN+rVV10": [6.2, 6.2, 6.1], "rev-vdW-DF2": [6.2, 6.2, 6.1], "optB88-vdW": [6.2, 6.1, 6.1], "spread": [0.0, 0.1, 0.0]}, "notes_on_the_results": {"doubts": ["The bound molecule has a bond far longer than in the gas (H–H, by 28%), so it's only loosely called whole."]}}}, "co_reactant_on_what_the_precursor_leaves_at_250_C": {"HfO₂": {"the_fragment": "It's the product of O–H* + MoO₂Cl₂ → O–MoO₂Cl* + HCl. The fragment is taken as given. By r²SCAN+rVV10 at 250 °C and 10 Pa it forms at 10^4.2 s⁻¹ for each site. That first reaction has doubts of its own. An atom that is called the face's may be the fragment's.", "cell": "1.19 nm², 108 atoms before the gas, 1×1 k-points and 540 eV", "doubts": ["Some of these results are doubtful; see the notes after them."], "whole_molecule": {"held_by": "no bond or hydrogen bond, going by distances", "shortest_distances_Å": {"its H to the face's Hf": 3.26}, "bader_charge_of_the_bound_molecule_e": 0.0, "binding_energy_eV": {"r²SCAN+rVV10": -0.11, "rev-vdW-DF2": -0.09, "optB88-vdW": -0.12, "HSE06-D3(BJ)": -0.13, "ωB97M-V": -0.13, "spread": "0.04 eV (36%)"}, "vibrations": "calculated", "desorption": {"log10_prefactor_per_second_at_400_C": 12.9, "log10_rate_constant_per_second": {"r²SCAN+rVV10": [12.9, 12.9, 12.9], "rev-vdW-DF2": ["at once", 13.1, 13.0], "optB88-vdW": [12.8, 12.9, 12.8], "HSE06-D3(BJ)": [12.7, 12.8, 12.8], "ωB97M-V": [12.7, 12.8, 12.8], "spread": [null, 0.3, 0.2]}}}, "fastest_reaction_by_r²SCAN+rVV10_at_400_C": {"equation": "MoO₂Cl* + H₂ → MoHO₂* + HCl", "sort": "transfer of its hydrogen to the fragment's Cl", "lengths_at_its_top_Å": {"H–H, parting": 0.98, "H–Cl, forming": 1.57, "Mo–H, forming": 1.86}, "barrier_eV": {"r²SCAN+rVV10": 1.25, "rev-vdW-DF2": 1.19, "optB88-vdW": 1.25, "HSE06-D3(BJ)": 1.26, "ωB97M-V": 1.45, "spread": "0.26 eV (21%)"}, "top_eV": {"r²SCAN+rVV10": 1.14, "rev-vdW-DF2": 1.1, "optB88-vdW": 1.13, "HSE06-D3(BJ)": 1.13, "ωB97M-V": 1.32, "spread": "0.22 eV (19%)"}, "reaction_energy_with_the_by_product_in_the_gas_eV": {"r²SCAN+rVV10": 1.45, "rev-vdW-DF2": 1.33, "optB88-vdW": 1.4, "HSE06-D3(BJ)": 1.32, "ωB97M-V": 1.21, "spread": "0.24 eV (17%)"}, "desorption_barrier_of_the_by_product_eV": {"r²SCAN+rVV10": 0.41, "rev-vdW-DF2": 0.37, "optB88-vdW": 0.4, "HSE06-D3(BJ)": 0.39, "ωB97M-V": 0.15, "spread": "0.26 eV (63%)"}, "vibrations": "calculated", "log10_prefactor_per_second_at_400_C": 10.5}, "log10_rate_of_the_fastest_reaction_per_site_per_second": {"r²SCAN+rVV10": [-7.9, -5.2, -3.6], "rev-vdW-DF2": [-7.3, -4.9, -3.4], "optB88-vdW": [-7.6, -5.1, -3.5], "HSE06-D3(BJ)": [-7.6, -5.1, -3.5], "ωB97M-V": [-9.5, -6.6, -4.7], "spread": [2.2, 1.7, 1.3]}, "other_reactions": [{"equation": "MoO₂Cl* + H₂ → MoHOCl(OH)*", "r²SCAN+rVV10": {"top_eV": 1.35, "reaction_energy_eV": 0.51}, "notes_on_the_results": {"doubts": ["At 400 °C its product mostly falls back."]}}], "notes_on_the_results": {"doubts": ["D3's coefficients for Mo switch near these structures, by a step of about 0.09 eV for each such atom, so HSE06-D3(BJ)'s values are less sure."]}}}, "comparison": {"about": "These are calculated steps on ideal slabs, and no forecast of whether or where a film grows, even where the methods agree. A rule that we built on such steps called 22 of 50 published cases of selective deposition rightly (44%), where always saying “no selectivity” gets 25. What follows comes from the same states as the rates above. The precursor's uptake is how often an empty site gains it for at least a second. Where the bound molecule stays that long, every collision is assumed to count, less any that a calculated saddle before that state turns back. Otherwise it's the collisions times the chance of its likeliest reaction that leaves its central atom there. It has a range where a product can fall back or carry that atom off, or where the whole molecule, if it ignored its neighbours, would fill most sites but leaves within a second, as the further step that uses that state up takes a second or no time. Where r²SCAN+rVV10 has a by-product leave within that second, its calculated exit is the further step, and gives no range.", "log10_of_the_precursor's_uptake_on_Ru(0001)_over_that_on_HfO₂": {"r²SCAN+rVV10": [0.0, 0.0, 0.0], "rev-vdW-DF2": [0.0, 0.0, 0.1], "optB88-vdW": [0.0, 0.0, 0.0], "spread": [0.0, 0.0, 0.1]}, "at_400_C": "By r²SCAN+rVV10, on Ru(0001) the precursor binds by 3.7 eV and stays, and is assumed to be taken up at every collision, which is an upper limit, as any barrier on its way in is left out. On Ru(0001) its bound state already has a bond far longer than in the gas, and so is partly reacted. On HfO₂ the precursor is taken up by reacting (O–H* + MoO₂Cl₂ → O–MoO₂Cl* + HCl), at very roughly 10^4 s⁻¹. On HfO₂ the top is approximate, so the rate is rough. Its calculated uptake is within tenfold on the two by all 3 methods. It's over 1 s⁻¹ on both by all 3 methods."}}